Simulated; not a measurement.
{"material": "amorphous SiO₂/largely crystalline HfO₂ with an oxide layer of 75% Ta and 25% Mg", "family": "dipole layers between amorphous silica and largely crystalline hafnia", "design": {"dopant": "Mg", "codopant": "Ta", "share": 75}, "added_cations_1e14_per_cm2": {"Mg": 1.81, "Ta": 5.44}, "method": "Learned potentials made this structure. NEP89 quenched the two films, and PET-MAD relaxed them, and then, with every mass set to 25 u, melted the middle of the stack at 5000 K, held it at 3200 K for 4.5 ps, cooled it to 1400 K in 9 ps and then to 100 K, and relaxed it. r²SCAN at 500 eV (PAW, Γ point, dipole correction) then relaxed it for up to 12 steps, towards 0.12 eV/Å. Atoms tagged 0 stayed where the potentials put them, and those tagged 2 moved as one body. The undoped stacks' and crystalline oxides' values were calculated beforehand in the DFT code, with the same PAW files. A threshold shift is the vacuum step of a blank, which is the same stack with a layer of HfO₂, less this stack's.", "check_against_measurements": "This method missed its check: for six elements, differences between mean shifts were 0.32 V off, where 0.25 was allowed and predicting no change gives 0.44. That supports a large change's direction, and not its size. The other quantities are unchecked.", "limits": "There is no silicon channel, gate metal or fixed charge, and the layer was put at the interface by hand. The potentials have no explicit long-range electrostatics. PET-MAD's energies favour large dipoles more than r²SCAN's do, so it probably exaggerates differences between layers. The slab's free faces can set its gap. The melt's height is fixed by an assumed volume for each oxide, which the added thickness mostly repeats.", "note": "This is one small glass. Its step scatters from glass to glass by 0.6 to 1.2 V, depending on the layer, so only the mean of many is a prediction. A state's shares are as the DFT code divides it among the atoms, and another division would give other shares.", "zero_of_the_shifts": "The blank only adds HfO₂ to HfO₂, which should shift nothing, yet its vacuum step lies 0.26 ± 0.05 V from that of the stack with no layer, for an unknown cause. So the zero of these shifts is unsure by about that much, and those from the blank were mostly more negative than the measured ones. This layer's mean shift is negative from the blank and positive from the stack with no layer, so the calculation doesn't show which way it moves a threshold.", "threshold_shift_of_all_cells_V": {"mean": -0.148, "standard_error": 0.067, "cells": 127, "mean_from_the_stack_with_no_layer": 0.116}, "r2SCAN": {"vacuum_step_hafnia_less_silica_eV": -2.52, "slab_gap_eV": 3.045, "highest_filled_state_shares": {"Si": 0.04, "O": 0.95, "Hf": 0.0, "Ta": 0.0, "Mg": 0.01}, "lowest_empty_state_shares": {"Si": 0.0, "O": 0.37, "Hf": 0.11, "Ta": 0.51, "Mg": 0.0}, "threshold_shift_V": 0.994, "largest_force_left_eV_per_angstrom": 0.063, "dopants": {"Mg": {"effective_coordination_number": 4.35, "oxygen_bond_angstrom": 1.989, "share_of_its_oxygens_on_Si": 0.71, "share_of_its_oxygens_on_Hf": 0.0}, "Ta": {"effective_coordination_number": 5.18, "oxygen_bond_angstrom": 1.956, "share_of_its_oxygens_on_Si": 0.24, "share_of_its_oxygens_on_Hf": 0.52}}, "Si_O_Si_bridges": 43, "oxygens_on_one_Si": 10, "O_O_bonds": 0}, "structure_from_the_learned_potentials": {"cell_angstrom": [10.5, 10.5, 30.0], "elements": "Si Si O O Si O Si O Si Si O O O O O O Si O O Si O O Si O O O O O Si O O O O Si O O Si Si O O Si O Si Si O O Si Si O O O O O O Si O O O O O O O Si O O Si O Si Si O O Si O O O Hf Hf O Hf Hf O Hf Hf O O O O O O Hf O O O O O O O O O Hf Hf O O O Hf Hf O O O Hf O O O O Hf O Hf O O Hf Hf O Hf Hf Hf Hf O O O O O Hf O Hf O O O O O Hf O O O Hf Ta O O O O O O O O O O O Mg O O Ta Ta Ta O O O Ta Ta O Mg", "tags": "1010111100011110001000011011000000011001111000111010100111000110000100011122122211121221221112212221211211121222212111221211212111222211212111221111111111111111111111111", "positions_angstrom": [[7.939, 4.441, 13.412], [3.743, 7.962, 6.534], [6.95, 8.142, 12.589], [6.683, 7.696, 8.429], [10.127, 6.613, 12.532], [1.215, 7.917, 9.792], [3.87, 9.303, 13.841], [2.713, 5.625, 9.606], [7.82, 4.75, 7.587], [2.595, 2.684, 7.863], [5.491, 1.182, 6.7], [2.554, 1.777, 12.408], [5.157, 5.786, 12.888], [4.428, 0.311, 13.546], [2.229, 9.369, 13.974], [7.615, 5.301, 9.105], [2.109, 6.927, 8.843], [10.08, 1.79, 8.699], [5.928, 6.852, 10.75], [6.416, 6.373, 9.313], [4.412, 10.348, 8.662], [3.906, 3.559, 8.182], [4.159, 0.345, 7.126], [6.44, 9.809, 10.59], [4.353, 8.268, 12.653], [9.396, 4.462, 7.423], [4.794, 2.965, 12.984], [4.587, 1.063, 11.058], [6.806, 7.455, 6.817], [1.114, 6.364, 7.711], [6.284, 1.548, 9.196], [2.072, 2.208, 9.299], [2.573, 7.153, 5.681], [4.028, 4.717, 9.303], [5.128, 5.672, 8.65], [0.395, 2.662, 11.216], [10.063, 8.005, 9.949], [6.64, 1.864, 7.631], [7.368, 5.939, 6.561], [2.814, 4.801, 15.74], [1.039, 2.23, 12.661], [6.959, 4.14, 12.168], [7.582, 9.382, 11.687], [9.496, 8.738, 6.889], [3.752, 9.564, 6.234], [1.523, 3.654, 7.19], [4.114, 1.54, 12.516], [0.67, 1.63, 9.929], [4.617, 4.208, 10.736], [0.493, 5.216, 5.494], [8.899, 5.7, 13.091], [6.892, 3.44, 7.354], [8.687, 3.096, 13.985], [9.544, 8.254, 8.45], [1.056, 6.641, 6.119], [9.884, 6.697, 10.928], [8.993, 8.974, 10.821], [0.658, 0.144, 10.475], [3.296, 7.754, 8.098], [2.926, 1.389, 6.972], [8.011, 1.134, 7.234], [0.22, 1.004, 13.265], [5.331, 4.287, 12.19], [10.473, 7.84, 5.936], [5.292, 7.533, 6.201], [9.605, 1.288, 7.205], [10.063, 10.273, 6.824], [5.414, 0.372, 9.878], [0.107, 3.94, 6.486], [7.954, 8.522, 6.347], [10.096, 2.412, 6.097], [5.584, 7.265, 12.277], [0.12, 3.52, 18.701], [8.584, 9.315, 20.539], [1.884, 3.981, 22.689], [8.603, 0.48, 24.071], [9.68, 3.881, 20.422], [4.602, 7.485, 22.496], [3.356, 0.482, 24.081], [6.017, 2.231, 22.971], [6.252, 0.614, 19.032], [2.005, 9.118, 18.847], [4.387, 7.407, 20.444], [9.854, 3.984, 22.485], [0.041, 5.727, 20.773], [9.853, 0.482, 22.489], [4.652, 2.235, 24.447], [0.616, 9.197, 20.834], [4.602, 0.485, 22.493], [0.77, 5.732, 22.971], [9.856, 10.136, 15.328], [5.536, 4.013, 18.826], [3.216, 1.974, 20.127], [9.851, 7.483, 22.486], [1.883, 7.484, 22.691], [0.595, 2.244, 20.813], [9.901, 2.234, 24.445], [7.461, 9.233, 24.495], [7.46, 5.728, 24.5], [7.186, 9.326, 19.038], [6.017, 9.232, 22.973], [5.822, 9.308, 20.846], [6.699, 9.047, 17.149], [2.21, 2.232, 24.506], [9.805, 7.63, 20.416], [9.869, 0.421, 20.346], [1.103, 5.785, 17.651], [2.211, 9.232, 24.506], [3.221, 9.129, 20.532], [3.355, 7.482, 24.083], [7.132, 0.482, 22.679], [4.602, 3.989, 22.495], [1.882, 0.482, 22.693], [2.931, 3.778, 18.54], [0.77, 2.231, 22.974], [7.245, 4.727, 14.886], [6.668, 5.787, 18.69], [5.797, 5.77, 20.797], [9.902, 9.228, 24.445], [8.606, 7.478, 24.072], [4.253, 3.901, 20.336], [7.459, 2.229, 24.494], [3.097, 5.565, 17.603], [4.527, 0.322, 20.215], [0.769, 9.231, 22.974], [4.858, 8.402, 17.119], [7.133, 3.982, 22.681], [1.276, 9.53, 16.768], [5.849, 7.685, 19.066], [5.098, 6.213, 17.254], [7.129, 7.48, 22.687], [3.355, 3.982, 24.082], [9.901, 5.729, 24.442], [8.605, 3.979, 24.07], [3.347, 5.734, 20.033], [5.676, 2.319, 20.834], [4.652, 5.732, 24.457], [8.265, 5.319, 17.284], [2.209, 5.732, 24.502], [6.974, 2.526, 19.185], [8.221, 10.497, 12.642], [7.918, 4.39, 19.7], [4.654, 9.234, 24.452], [6.015, 5.729, 22.978], [1.631, 2.414, 18.856], [3.156, 7.575, 18.202], [9.758, 7.667, 16.103], [7.346, 2.853, 17.218], [1.146, 3.4, 13.805], [9.082, 0.084, 18.293], [4.392, 8.751, 15.264], [3.923, 10.001, 18.304], [10.16, 4.878, 15.754], [0.974, 0.461, 19.002], [1.411, 1.825, 17.08], [0.322, 7.87, 18.693], [9.001, 1.108, 14.11], [1.534, 7.011, 15.193], [10.284, 8.143, 13.23], [0.751, 8.662, 14.958], [1.268, 5.037, 14.72], [8.458, 3.735, 16.012], [0.984, 5.853, 12.98], [8.432, 7.12, 18.943], [9.48, 2.009, 16.095], [9.894, 6.496, 17.44], [10.391, 0.532, 16.931], [8.573, 2.002, 20.314], [10.206, 10.092, 12.041]]}, "structure_after_r2SCAN": {"cell_angstrom": [10.5, 10.5, 30.0], "elements": "Si Si O O Si O Si O Si Si O O O O O O Si O O Si O O Si O O O O O Si O O O O Si O O Si Si O O Si O Si Si O O Si Si O O O O O O Si O O O O O O O Si O O Si O Si Si O O Si O O O Hf Hf O Hf Hf O Hf Hf O O O O O O Hf O O O O O O O O O Hf Hf O O O Hf Hf O O O Hf O O O O Hf O Hf O O Hf Hf O Hf Hf Hf Hf O O O O O Hf O Hf O O O O O Hf O O O Hf Ta O O O O O O O O O O O Mg O O Ta Ta Ta O O O Ta Ta O Mg", "tags": "1010111100011110001000011011000000011001111000111010100111000110000100011122122211121221221112212221211211121222212111221211212111222211212111221111111111111111111111111", "positions_angstrom": [[7.908, 4.287, 13.262], [3.743, 7.962, 6.534], [6.922, 8.104, 12.598], [6.683, 7.696, 8.429], [10.123, 6.41, 12.399], [1.205, 7.888, 9.818], [3.814, 9.218, 13.727], [2.716, 5.63, 9.606], [7.82, 4.75, 7.587], [2.595, 2.684, 7.863], [5.491, 1.182, 6.7], [2.544, 1.701, 12.339], [5.173, 5.727, 12.884], [4.371, 0.237, 13.531], [2.174, 9.259, 13.816], [7.615, 5.301, 9.105], [2.109, 6.927, 8.843], [10.08, 1.79, 8.699], [5.953, 6.808, 10.759], [6.416, 6.373, 9.313], [4.412, 10.348, 8.662], [3.906, 3.559, 8.182], [4.159, 0.345, 7.126], [6.452, 9.748, 10.536], [4.317, 8.208, 12.538], [9.396, 4.462, 7.423], [4.758, 2.91, 12.988], [4.64, 1.015, 11.071], [6.806, 7.455, 6.817], [1.114, 6.364, 7.711], [6.284, 1.548, 9.196], [2.072, 2.208, 9.299], [2.573, 7.153, 5.681], [4.028, 4.717, 9.303], [5.128, 5.672, 8.65], [0.365, 2.598, 11.209], [10.054, 7.896, 9.915], [6.64, 1.864, 7.631], [7.368, 5.939, 6.561], [2.878, 4.62, 15.532], [1.025, 2.105, 12.619], [6.905, 4.019, 12.04], [7.569, 9.294, 11.64], [9.496, 8.738, 6.889], [3.752, 9.564, 6.234], [1.523, 3.654, 7.19], [4.102, 1.482, 12.501], [0.675, 1.607, 9.901], [4.555, 4.173, 10.74], [0.493, 5.216, 5.494], [8.872, 5.54, 12.961], [6.892, 3.44, 7.354], [8.648, 2.934, 13.832], [9.544, 8.254, 8.45], [1.056, 6.641, 6.119], [9.878, 6.526, 10.801], [8.988, 8.828, 10.82], [0.67, 0.111, 10.414], [3.296, 7.754, 8.098], [2.926, 1.389, 6.972], [8.011, 1.134, 7.234], [0.222, 0.863, 13.21], [5.29, 4.225, 12.171], [10.473, 7.84, 5.936], [5.292, 7.533, 6.201], [9.605, 1.288, 7.205], [10.063, 10.273, 6.824], [5.436, 0.347, 9.86], [0.107, 3.94, 6.486], [7.954, 8.522, 6.347], [10.096, 2.412, 6.097], [5.576, 7.21, 12.266], [0.072, 3.328, 18.472], [8.544, 9.082, 20.341], [1.817, 3.751, 22.464], [8.536, 0.25, 23.846], [9.624, 3.654, 20.193], [4.535, 7.256, 22.27], [3.29, 0.252, 23.855], [5.951, 2.002, 22.745], [6.204, 0.394, 18.826], [1.949, 8.895, 18.648], [4.314, 7.181, 20.212], [9.787, 3.755, 22.259], [-0.009, 5.493, 20.556], [9.786, 0.253, 22.263], [4.586, 2.006, 24.222], [0.57, 8.969, 20.605], [4.536, 0.256, 22.267], [0.703, 5.502, 22.745], [9.812, 9.921, 15.179], [5.472, 3.798, 18.616], [3.161, 1.741, 19.904], [9.784, 7.254, 22.26], [1.816, 7.254, 22.465], [0.548, 2.027, 20.586], [9.834, 2.005, 24.219], [7.394, 9.003, 24.269], [7.393, 5.498, 24.274], [7.146, 9.115, 18.842], [5.95, 9.002, 22.747], [5.774, 9.095, 20.632], [6.656, 8.838, 16.956], [2.143, 2.003, 24.281], [9.763, 7.397, 20.186], [9.808, 0.192, 20.129], [1.123, 5.573, 17.358], [2.144, 9.003, 24.28], [3.171, 8.921, 20.335], [3.288, 7.253, 23.857], [7.065, 0.252, 22.454], [4.536, 3.76, 22.27], [1.816, 0.253, 22.467], [2.876, 3.576, 18.348], [0.703, 2.002, 22.749], [7.197, 4.566, 14.726], [6.62, 5.569, 18.486], [5.747, 5.554, 20.576], [9.835, 8.999, 24.22], [8.539, 7.249, 23.846], [4.195, 3.672, 20.127], [7.392, 2.0, 24.268], [3.102, 5.34, 17.393], [4.476, 0.095, 19.995], [0.702, 9.002, 22.748], [4.828, 8.19, 16.944], [7.066, 3.753, 22.455], [1.242, 9.32, 16.605], [5.818, 7.471, 18.878], [5.084, 6.011, 17.055], [7.062, 7.25, 22.462], [3.288, 3.752, 23.856], [9.834, 5.5, 24.216], [8.539, 3.75, 23.844], [3.28, 5.491, 19.907], [5.617, 2.096, 20.62], [4.585, 5.503, 24.231], [8.203, 5.107, 17.104], [2.142, 5.503, 24.276], [6.914, 2.309, 18.968], [8.224, 10.424, 12.557], [7.861, 4.163, 19.498], [4.587, 9.005, 24.226], [5.948, 5.5, 22.753], [1.584, 2.207, 18.648], [3.154, 7.338, 18.095], [9.72, 7.453, 15.921], [7.273, 2.64, 17.012], [1.107, 3.229, 13.804], [9.025, -0.14, 18.104], [4.312, 8.602, 15.128], [3.87, 9.785, 18.106], [10.087, 4.703, 15.622], [0.907, 0.247, 18.787], [1.39, 1.608, 16.885], [0.31, 7.607, 18.484], [8.984, 0.964, 14.021], [1.562, 6.864, 15.033], [10.282, 7.929, 13.104], [0.727, 8.483, 14.781], [1.259, 4.887, 14.641], [8.399, 3.55, 15.836], [0.961, 5.63, 12.872], [8.4, 6.896, 18.734], [9.439, 1.813, 15.943], [9.864, 6.256, 17.222], [10.352, 0.328, 16.759], [8.527, 1.779, 20.085], [10.19, 10.033, 11.924]]}, "run_times": ["melt and quench of 2 cells with the learned potential PET-MAD, 64 runs (169 atoms): 2,224 to 4,476 s each on 4 vCPUs (AMD EPYC, Intel Xeon).", "r²SCAN relaxation, 128 runs (169 atoms): 119 to 1,225 s each on 16 vCPUs (AMD EPYC, Intel Xeon).", "HSE06 single point, 4 runs (169 atoms): 440 to 830 s each on 16 vCPUs (AMD EPYC, Intel Xeon)."]}